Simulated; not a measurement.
{"formula": "SrYBS4", "space_group": "P2_1/m", "property": "refractive index and optical absorption", "method": {"name": "r²SCAN by independent particles, moved to HSE06's gap, without excitons, local fields, phonons or spin–orbit coupling", "program": "dft", "known_error": "In our tests on 54 crystals with direct gaps over 1.2 eV, it missed the refractive index measured below the gap by 3% on average, while Abbe numbers were about a quarter too high, and absorption near the edge was often only half the measured."}, "notes": ["The onsets share the error of HSE06's gap. In our tests on 150 semiconductors to which it gave 1 to 4 eV, HSE06 missed the measured gap by 0.3 eV on average, and was up to about 1 eV too narrow in ionic ones.", "Coordinates of k are in the reciprocal axes of the conventional cell.", "The remaining notes are on the crystal's structure and ground state.", "The gap in r²SCAN is typically 20 to 30% too narrow, by our tests."], "caution": "Some of these results are doubtful; see the notes after them.", "structure": {"cell": {"a": 6.157, "b": 6.293, "c": 7.953, "beta": 107.5}, "sites": [["Sr", "2e", 0.2203, 0.25, 0.4291], ["Y", "2e", 0.2706, 0.25, 0.9469], ["B", "2e", 0.717, 0.25, 0.8108], ["S", "2e", 0.8934, 0.25, 0.0597], ["S", "2e", 0.9059, 0.25, 0.6511], ["S", "4f", 0.4839, 0.5089, 0.2354]], "relaxed_in": "r²SCAN", "starting_structure": "a calculated one from the Alexandria database"}, "values": {"refractive_index_at_long_wavelengths": 2.33, "electronic_permittivity": 5.42, "refractive_index_at_589_nm": 2.43, "refractive_index_at_589_nm_by_polarisation": {"at 47° from c": 2.4, "along b": 2.42, "at 29° from a": 2.46}, "birefringence_at_long_wavelengths": 0.051, "birefringence_at_589_nm": 0.061, "abbe_number": 18, "onset_of_direct_absorption_at_1_per_μm_eV": 3.4, "onset_above_band_gap_eV": 0.77, "onset_of_direct_absorption_at_10_per_μm_eV": 4.32, "direct_absorption_at_589_nm_per_μm": 0, "efficiency_of_an_ideal_solar_cell_0.5_μm_thick_by_direct_absorption_percent": 1.7}, "ground_state": {"method": "r²SCAN", "program": "dft", "energy_above_hull_meV_per_atom": 35, "magnetic_order": "none"}, "notes_on_the_results": {"notes": ["Every transition is moved up by 0.55 eV, which makes the least direct gap 2.94 eV, as in HSE06. The band gap in HSE06 is 2.63 eV, and without phonons nothing is absorbed between the two.", "The transition across r²SCAN's least direct gap, at a point near k = (0.35, 0, −0.04), is weak: its Kane energy 2|p|²/m is 0.03 eV, as a mean over polarisations. The first transition at that point whose mean Kane energy is 1 eV or more lies 1.75 eV higher.", "Direct absorption that is under 1 per μm, but can still matter in a thick piece, begins at the least direct gap of 2.94 eV.", "Some polarisation reaches 1 per μm at 3.22 eV, and at 3.83 eV all of them do, a spread of 0.61 eV.", "Up to 10 eV, the mean ε₂, smoothed, has a peak of 9.5 at 6.9 eV.", "Sunlight (AM1.5G) offers 4.7 mA/cm² above the band gap of 2.63 eV, of which a film 500 nm thick on a mirror, with no reflection at its front, absorbs 0.8. With only the radiative loss of a perfect absorber with that gap, a film's efficiency would be 1.7%. That counts only direct absorption. With so indirect a gap a real film also absorbs with a phonon's help, as silicon does, and could be far more efficient."]}, "run_times": {"this_property": ["HSE06 single point with band energies (14 atoms, 30 k-points, bands at 2 k-points): 61 s on 16 vCPUs (AMD EPYC).", "r²SCAN single point with independent-particle optics, 2 runs (14 atoms, 60 k-points): 16 s (1 k-point for the optics, 44 empty bands) and 5.9 min (77 empty bands) on 4 vCPUs (AMD EPYC).", "Together these used 41 vCPU-minutes."]}}